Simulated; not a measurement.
{"formula": "La2MgAl3", "space_group": "R-3m", "property": "optical response and colour of a metal", "method": {"name": "r²SCAN", "program": "dft", "known_error": "In our tests on 21 metals, its reflectance near 633 nm missed the measured one by 4 percentage points in the median, but by 19 to 28 in copper, TiN and AuAl₂, and in an earlier test by 38 in VN."}, "notes": ["The spectrum is that of independent particles, without local fields or spin–orbit coupling. The free electrons' damping isn't calculated, but taken as 0.1 eV. The transitions between bands are smeared by 0.1 eV, and their lifetimes, which would smooth peaks and dips, are left out.", "A reflectance is a flat surface's at normal incidence, and the colour is that of its mirror reflection in daylight. They and ε are means over polarisations. The film is free-standing and has that mean ε, and the sunlight is AM1.5G. The sphere is far smaller than the wavelength, and a value for a range is a mean over photon energy. The dip is the lowest clear local minimum from 390 to 750 nm, and its place is only rough.", "r²SCAN misplaces the f levels of La, so the transitions from or to them are unreliable.", "The lowest plasmon is taken as the first energy at which ε₁ rises through zero with an ε₂ under 2, or under 5 if that zero is sharp. The strongest peak of energy loss can lie far higher. Over 8 eV ε₁ often grazes zero, so the plasmon can be many eV wide, and another zero could have counted. Its energy hasn't been tested against measurement."], "structure": {"cell": {"a": 5.882, "c": 14.128}, "sites": [["La", "6c", 0, 0, 0.381], ["Mg", "3a", 0, 0, 0], ["Al", "9d", 0.5, 0, 0.5]], "relaxed_in": "r²SCAN", "starting_structure": "a calculated one from the Materials Project"}, "values": {"unscreened_plasma_energy_of_free_electrons_eV": 3.89, "least_unscreened_plasma_energy_over_polarisations_eV": 3.21, "polarisation_of_plasmon_and_onset": "across c", "lowest_plasmon_eV": 12.51, "interband_onset_eV": null, "reflectance_percent": {"450 nm": 63, "550 nm": 65, "633 nm": 60, "650 nm": 59}, "permittivity_at_633_nm": {"ε1": -2.4, "ε2": 28}, "dip_in_reflectance": {"wavelength_nm": 660, "reflectance_percent": 59}, "interband_ε2": {"0.5 eV": 55, "0.75 eV": 49, "1 eV": 52, "1.25 eV": 44, "1.5 eV": 28, "2 eV": 29, "3 eV": 12, "5 eV": 6.5}, "plasmonic_quality_−ε1/ε2_at_633_nm": 0.08, "colour_CIELAB": {"L*": 84, "a*": -3, "b*": 1, "C*": 3}, "sunlight_absorbed_by_an_opaque_piece_percent": 35, "daylight_through_a_10_nm_film_percent": 17, "width_of_hyperbolic_range_eV": 0.0, "absorption_of_a_small_sphere_in_water_um2_per_um3": {"400 to 700 nm": 14, "700 to 1350 nm": 4.0}, "mean_interband_ε2_from_800_to_2500_nm": 46}, "ground_state": {"method": "r²SCAN", "program": "dft", "energy_above_hull_meV_per_atom": 0, "magnetic_order": "none"}, "notes_on_the_results": {"notes": ["The free electrons' plasma energy is 3.89 eV (4.2 across c and 3.2 along c). The plasmon is given for light polarised across c, where the crystal conducts best. That polarisation's ε₁ first rises through zero at 0.80 eV, but with an ε₂ of 55 that is too damped to count as a plasmon. The lowest zero that is sharp, or has little loss, is the plasmon at 12.51 eV.", "For light polarised across c, the ε₂ of the transitions between bands is already over 1 at 0.3 eV, the lowest energy that is looked at, so no onset is given. A clear window, in which it stays under 1 just above the plasmon, is looked for only where the plasmon lies under 5 eV.", "At 633 nm, depending on the polarisation, it reflects 58% across c and 64% along c, a contrast of 5 points by the unrounded values.", "The absorption of a small sphere of it in water has no strong, clear peak between 0.5 and 5 eV, but rises to 79 μm² per μm³ by 5 eV. The sphere's plasmon needs ε₁ near −3.5 and a small ε₂.", "From 1.43 eV to 1.83 eV, ε₁ is negative for one polarisation and positive for another, and that is the widest of several such stretches. But to count as hyperbolic it has to be larger in size than ε₂ in both, and no such range is 0.05 eV wide. Within that stretch it comes nearest at 1.60 eV, where ε is −10 + 26i across c and 5.3 + 31i along c."]}, "run_times": {"this_property": ["r²SCAN single point with independent-particle optics (6 atoms, 432 k-points, 64 empty bands, k·p interpolation between the k-points): 12 min on 4 vCPUs (AMD EPYC)."]}}